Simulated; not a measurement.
{"formula": "KCaBr3", "space_group": "Pnma", "property": "band gap", "method": {"name": "HSE06, without phonons or spin–orbit coupling, but for the values that name the coupling", "program": "dft", "known_error": "In our tests on ten ionic halides to which it gave 4 to 6 eV, HSE06 was 1.1 to 2.6 eV narrower than the measured band gap."}, "notes": ["The change that spin–orbit coupling makes to the gap is from HSE06 made self-consistent with it."], "values": {"band_gap_eV": 5.98, "gap_type": "direct", "valence_top_at": "Γ", "conduction_bottom_at": "Γ", "least_direct_gap_eV": 5.98, "band_gap_with_spin_orbit_eV": 5.81, "least_direct_gap_with_spin_orbit_eV": 5.81}, "structure": {"cell": {"a": 8.004, "b": 10.889, "c": 7.442}, "sites": [["K", "4c", 0.086, 0.25, 0.4676], ["Ca", "4a", 0, 0, 0], ["Br", "4c", 0.4703, 0.25, 0.6145], ["Br", "8d", 0.1927, 0.5562, 0.6842]], "relaxed_in": "r²SCAN+rVV10", "starting_structure": "a calculated one from the Materials Cloud three-dimensional crystals database, as copied in the data set Massive Atomic Diversity"}, "ground_state": {"method": "r²SCAN+rVV10", "program": "dft", "energy_above_hull_meV_per_atom": 9, "band_gap_eV": 5.43, "magnetic_order": "none"}, "notes_on_the_results": {"notes": ["The remaining notes are on the crystal's structure and ground state.", "The crystal lies 9 meV per atom above another structure of this formula, one from the Materials Project in space group Cmcm."]}, "run_times": {"this_property": ["HSE06 single point with band energies (20 atoms, 8 k-points, bands at 5 k-points): 32 s on 16 vCPUs (AMD EPYC).", "r²SCAN+SOC single point with band energies (20 atoms, 12 k-points, with a search for the band edges over many further k-points): 22 s on 16 vCPUs (AMD EPYC).", "HSE06+SOC single point (20 atoms, 8 k-points): 84 s on 16 vCPUs (AMD EPYC).", "r²SCAN single point (20 atoms, 3×3×3 k-mesh): 12 s on 4 vCPUs (AMD EPYC).", "r²SCAN single point (20 atoms, 72 k-points): 9 s on 16 vCPUs (AMD EPYC).", "r²SCAN single point with band energies (20 atoms, 3×3×3 k-mesh, bands at 54 k-points): 16 s on 16 vCPUs (AMD EPYC).", "r²SCAN single point with band energies, 2 runs (20 atoms, 3×3×3 k-mesh): 13 s (bands at 4 k-points) and 16 s (bands at 8 k-points) on 4 vCPUs (AMD EPYC).", "Together these used 46 vCPU-minutes."]}}